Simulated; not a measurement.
{"fragment": "Mo(HN(CH3)2)(NH)", "formula": "MoC2H8N2", "face": "β-Mo₂N(001)", "about": "Part of a network of reactions for the thermal atomic layer deposition of Mo2N on itself. The slab was cut from the crystal at rev-vdW-DF2's lattice (a = 4.244, c = 7.987 Å), and is 10.3 Å thick, with its lowest 67% of atoms held and Mo and N outermost. In rev-vdW-DF2 it had the lowest surface energy of 12 endings with the film's own formula, of 8 low-index faces that aren't polar, each in its smallest cell. In rev-vdW-DF2's tests of this slab with Cl, CO and an adatom, a finer k-mesh than the energies' moved an energy of adsorption by up to 0.03 eV (1.3%), a wider cell (where the site was the same) by 0.01 eV (0.4%), and more held layers by 0.01 eV (0.6%), where the percentages are of those energies' mean size. In rev-vdW-DF2 3.5% of the bulk crystal's phonon modes are imaginary, down to 125i cm⁻¹, so it may distort, though this slab didn't. By that functional's static energies this ending would take up more N wherever the film is stable, so a lone fragment here binds to a face that would probably be partly covered. Vibrations are taken on a rigid slab, so by the reduced mass the stretch of a bond to one of its N, other than H's, can be a quarter or more too low. The film is taken to be this form of the crystal, though it may grow in another, or be amorphous.", "method": "Plane-wave PAW DFT. rev-vdW-DF2 made the structures and vibrations, from starts that learned potentials proposed, and r²SCAN+rVV10, optB88-vdW and RPBE are single points on those structures. optB88-vdW is close kin to rev-vdW-DF2, so their agreement shows little, and RPBE has no dispersion, so it binds large fragments too weakly. A star marks what is adsorbed. Each fragment is alone in its cell on a clean face, where a film that grows is crowded and rough. Energies are electronic, with no zero-point energy unless they say so. The slab is Mo72N36, with its lowest 72 atoms held, in a cell of 1.08 nm² by 27.5 Å, with a dipole correction. Its k-mesh is 2×2 shifted for structures and 3×3 shifted for energies, which are extrapolated from a Gaussian smearing of 0.2 eV. Each energy had a search for lower electronic states. rev-vdW-DF2's also tested for a magnet, and the other methods have spin only where it found one. Free molecules and solids were relaxed in rev-vdW-DF2 too, in cells and meshes of their own, and each method has one cutoff for them and the slab. Atoms count as bonded within 1.22 times the sum of their covalent radii plus 0.1 Å, and hollows of different stacking aren't told apart. Wavenumbers are with the slab held still, so by the reduced mass the stretch of a bond to one of its atoms is too low, by up to about half where that atom is much the lighter.", "search": "The learned potential PET-MAD relaxed 112 starts, which were made by docking it at random sites. It then tried 96 changes to the lowest. Another learned potential relaxed 144 more starts. DFT relaxed 5 of the proposed structures.", "known_errors": ["Against 9 binding energies of H, O and small molecules on Ru, Rh and Ir, derived from measurements, the mean absolute error was 0.33 eV (29% of the mean size) in rev-vdW-DF2, 0.49 (43%) in r²SCAN+rVV10, 0.33 (29%) in optB88-vdW and 0.29 (25%) in RPBE. In rev-vdW-DF2, all of them were too strong. RPBE's error is mostly that of NH₃ and two alkanes, which it binds too weakly or not at all. In rev-vdW-DF2, 7 differences between them of over 0.2 eV (0.61 on average) were 25% off, and 100% had the right sign. So rev-vdW-DF2 missed our pass mark (0.2 eV and 25%, with differences under 50% off and 85% right in sign). Trends between faces are barely tested. No measured case had a halogen, a precursor or a large ligand, or was on Mo or a compound.", "In all 26 whole reactions that were checked against tabulated enthalpies (of metal halides, carbonyls and RuO₄), all four methods put the way from the gaseous precursor to the film too far uphill, by a mean 1.6 to 1.9 eV a molecule (47% to 57% of the mean size). Their spread doesn't show this error, and how it's shared among the steps is unknown.", "A random 75 early fragments were searched again, about three times as hard and from another seed. In rev-vdW-DF2 that found a state over 0.1 eV lower (3% of a mean formation energy) in 6 of them, by at most 0.8 eV. The larger ones among them had had about 50 to 65 starts on PET-MAD, where later ones have 112."], "first_starts_that_became_something_else_on_PET-MAD": {"Mo(NH)* + HN(CH3)2*": 3, "MoH(HN(CH3)2)N*": 1, "Mo(HN(CH3)2)* + NH*": 1}, "formation_energy_eV": {"reaction": "Mo(solid) + 2 CH4(g) + 2 NH3(g) → Mo(HN(CH3)2)(NH)* + 3 H2(g)", "rev-vdW-DF2": 1.22, "r²SCAN+rVV10": 1.43, "optB88-vdW": 1.04, "RPBE": 2.8, "range": "1.76 eV, 108% of their mean size (0.39 eV without RPBE)", "signs": "agree"}, "in_rev-vdW-DF2": {"bonded": "Mo to 4 Mo; N to 2 Mo", "bonds_to_the_slab_Å": {"Mo1–Mo(s)": [2.39, 2.46, 3.07, 3.16], "N12–Mo(s)": [2.16, 2.3]}, "own_bonds_Å": {"Mo1–N6": 2.22, "C2–N6": 1.48, "N6–C8": 1.48, "Mo1–N12": 1.94}, "bader_charge_e": -0.13, "bader_charges_e": {"Mo1": 0.73, "C2": 0.29, "N6": -1.03, "C8": 0.29, "N12": -1.28}, "work_function_eV": {"clean": 4.15, "with_it": 3.04}, "d_band_centre_of_the_bonded_atoms_when_clean_eV": -0.3, "largest_move_of_a_slab_atom_Å": 0.21, "wavenumbers_cm-1": "51 63 68 116 133 159 190 217 222 240 259 370 406 441 542 640 684 880 978 997 1036 1103 1189 1223 1379 1393 1410 1433 1441 1448 1452 2917 2920 2999 3001 3033 3036 3211 3393", "poses_and_their_eV_above_it_on_the_structures_mesh": [["Mo to 4 Mo; N to 2 Mo", 0.0], ["Mo to 4 Mo; N to 2 Mo", 0.11], ["Mo to 4 Mo; N to 1 Mo", 0.21]], "structure_Å": "Mo1 0.00 0.00 1.48; C2 -1.64 -1.38 3.77; H3 -1.67 -2.23 3.08; H4 -0.72 -1.44 4.37; H5 -2.51 -1.41 4.45; N6 -1.63 -0.12 2.99; H7 -2.45 -0.14 2.35; C8 -1.75 1.07 3.86; H9 -0.85 1.16 4.48; H10 -1.84 1.97 3.23; H11 -2.63 0.99 4.52; N12 1.93 -0.04 1.52; H13 2.66 0.05 2.23; Mo(s) -0.71 -1.44 -0.29; Mo(s) 2.24 1.42 -0.23; Mo(s) -0.64 1.66 -0.22; Mo(s) 2.20 -1.34 -0.19"}, "run_times": ["a search for a fragment's poses with the learned potential PET-MAD (121 atoms): 938 s on 16 vCPUs (AMD EPYC).", "relaxations with a learned potential, and not DFT (121 atoms): 30 s on one shared H100.", "rev-vdW-DF2 relaxation of a slab, 6 runs (108 to 121 atoms): 56 to 886 s each on 16 vCPUs (AMD EPYC, Intel Xeon).", "rev-vdW-DF2 single point on a slab, with a search for lower electronic states, 3 runs (108 to 121 atoms): 31 to 1,959 s each on 16 vCPUs (AMD EPYC, Intel Xeon).", "r²SCAN+rVV10 single point on a slab, with a search for lower electronic states, 2 runs (108 to 121 atoms): 227 to 553 s each on 16 vCPUs (AMD EPYC, Intel Xeon).", "optB88-vdW single point on a slab, with a search for lower electronic states, 2 runs (108 to 121 atoms): 64 to 95 s each on 16 vCPUs (AMD EPYC, Intel Xeon).", "RPBE single point on a slab, with a search for lower electronic states, 2 runs (108 to 121 atoms): 63 to 122 s each on 16 vCPUs (AMD EPYC, Intel Xeon).", "rev-vdW-DF2 force constants of an adsorbate by finite differences in the DFT code, 3 runs (121 atoms): 351 to 1,789 s each on 16 vCPUs (AMD EPYC, Intel Xeon)."]}